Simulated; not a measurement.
{"series": "on α-cristobalite SiO₂(101) with 4.9 single silanols per nm²: first Mo(NtBu)₂(NMe₂)₂ binds at O–H and loses NMe₂ as HNMe₂; and in this step H₂O replaces the grafted group's NMe₂ with OH, releasing HNMe₂, with or without a helper, whose own adsorption counts in energies from the gas", "what_changes": "the helping molecule", "about": "These values are gathered from the members' own records, and the series may have further members that aren't given here. A pair of members is compared in the methods that have both. The methods disagree on it if two put it in opposite orders, each by more than any stated margin, and it's otherwise too close to tell if one is within that margin. Signs are counted likewise. A percentage is null where the mean size is within the margin. Agreement between methods doesn't show that they're right.", "quantities": [{"quantity": "the saddle's energy from the gas, in eV", "methods_and_checks": ["Plane-wave PAW DFT on slabs in the DFT code, with no zero-point terms. A learned potential proposed the structures, r²SCAN+rVV10 converged them, and any other method is a single point on those. This sort of step missed our check against measurements. Against 4 measured apparent activation energies, of silanes with silica's OH and of water with Al–CH₃, with zero-point terms added, r²SCAN+rVV10 was off by 0.27 eV on average (31% of their mean size), and too low in 2. On the same structures the error was 0.26 eV (30%) in HSE06-D3(BJ), 0.28 eV (33%) in rev-vdW-DF2, 0.48 eV (56%) in RPBE. Of 5 differences over 0.3 eV between those cases, r²SCAN+rVV10 had the right sign in 3, and was off by 0.45 eV (55%) on average. One reference was measured in supercritical CO₂, and one is our slope through two measured rates. No barrier of a metal precursor, or on a nitride, was checked. As a rough test of energies, one molecule's ligand exchanges in r²SCAN+rVV10 released this share of a whole cycle's measured heat, which includes the film's condensation: 72% for Al₂O₃. RPBE has no dispersion term, so can put a state that dispersion binds, as it does a large adsorbed molecule, far too high. The methods' agreement is therefore also counted without it."], "members": [{"member": "none", "r²SCAN+rVV10": -0.31, "HSE06-D3(BJ)": -0.14, "rev-vdW-DF2": -0.19, "RPBE": 0.48, "ωB97M-V": -0.13}, {"member": "one H₂O from the gas, which passes the proton on", "r²SCAN+rVV10": -0.77, "HSE06-D3(BJ)": -0.55, "rev-vdW-DF2": -0.6, "RPBE": 0.33, "ωB97M-V": -0.58}], "agreement": {"margin": 0.03, "all methods but RPBE": {"on_each_member's_sign": {"agree": 2, "disagree": 0}, "on_each_pair's_order": {"agree": 1, "disagree": 0}}, "all methods": {"on_each_member's_sign": {"agree": 0, "disagree": 2}, "on_each_pair's_order": {"agree": 1, "disagree": 0}}, "HSE06-D3(BJ) against r²SCAN+rVV10": {"on_each_member's_sign": {"agree": 2, "disagree": 0}, "on_each_pair's_order": {"agree": 1, "disagree": 0}, "mean_difference": 0.195, "mean_absolute_difference_as_percent_of_the_mean_size": 36.1, "mean_absolute_difference_in_changes_between_members_as_percent_of_their_mean_size": 10.9}, "rev-vdW-DF2 against r²SCAN+rVV10": {"on_each_member's_sign": {"agree": 2, "disagree": 0}, "on_each_pair's_order": {"agree": 1, "disagree": 0}, "mean_difference": 0.145, "mean_absolute_difference_as_percent_of_the_mean_size": 26.9, "mean_absolute_difference_in_changes_between_members_as_percent_of_their_mean_size": 10.9}, "ωB97M-V against r²SCAN+rVV10": {"on_each_member's_sign": {"agree": 2, "disagree": 0}, "on_each_pair's_order": {"agree": 1, "disagree": 0}, "mean_difference": 0.185, "mean_absolute_difference_as_percent_of_the_mean_size": 34.3, "mean_absolute_difference_in_changes_between_members_as_percent_of_their_mean_size": 2.2}, "RPBE against r²SCAN+rVV10": {"on_each_member's_sign": {"agree": 0, "disagree": 2}, "on_each_pair's_order": {"agree": 1, "disagree": 0}, "mean_difference": 0.945, "mean_absolute_difference_as_percent_of_the_mean_size": 175.0, "mean_absolute_difference_in_changes_between_members_as_percent_of_their_mean_size": 67.4}}}, {"quantity": "the reaction energy, in eV", "methods_and_checks": ["Plane-wave PAW DFT on slabs in the DFT code, with no zero-point terms. A learned potential proposed the structures, r²SCAN+rVV10 converged them, and any other method is a single point on those. This sort of step missed our check against measurements. Against 4 measured apparent activation energies, of silanes with silica's OH and of water with Al–CH₃, with zero-point terms added, r²SCAN+rVV10 was off by 0.27 eV on average (31% of their mean size), and too low in 2. On the same structures the error was 0.26 eV (30%) in HSE06-D3(BJ), 0.28 eV (33%) in rev-vdW-DF2, 0.48 eV (56%) in RPBE. Of 5 differences over 0.3 eV between those cases, r²SCAN+rVV10 had the right sign in 3, and was off by 0.45 eV (55%) on average. One reference was measured in supercritical CO₂, and one is our slope through two measured rates. No barrier of a metal precursor, or on a nitride, was checked. As a rough test of energies, one molecule's ligand exchanges in r²SCAN+rVV10 released this share of a whole cycle's measured heat, which includes the film's condensation: 72% for Al₂O₃. RPBE has no dispersion term, so can put a state that dispersion binds, as it does a large adsorbed molecule, far too high. The methods' agreement is therefore also counted without it."], "members": [{"member": "none", "r²SCAN+rVV10": -0.03, "HSE06-D3(BJ)": 0.02, "rev-vdW-DF2": 0.02, "RPBE": -0.32, "ωB97M-V": -0.05}, {"member": "one H₂O from the gas, which passes the proton on", "r²SCAN+rVV10": -0.04, "HSE06-D3(BJ)": 0.0, "rev-vdW-DF2": 0.01, "RPBE": -0.35, "ωB97M-V": -0.05}], "agreement": {"margin": 0.03, "all methods but RPBE": {"on_each_member's_sign": {"agree": 0, "disagree": 0, "too_close_to_tell": 2}, "on_each_pair's_order": {"agree": 0, "disagree": 0, "too_close_to_tell": 1}}, "all methods": {"on_each_member's_sign": {"agree": 0, "disagree": 0, "too_close_to_tell": 2}, "on_each_pair's_order": {"agree": 0, "disagree": 0, "too_close_to_tell": 1}}, "HSE06-D3(BJ) against r²SCAN+rVV10": {"on_each_member's_sign": {"agree": 0, "disagree": 0, "too_close_to_tell": 2}, "on_each_pair's_order": {"agree": 0, "disagree": 0, "too_close_to_tell": 1}, "mean_difference": 0.045, "mean_absolute_difference_as_percent_of_the_mean_size": 128.6, "mean_absolute_difference_in_changes_between_members_as_percent_of_their_mean_size": null}, "rev-vdW-DF2 against r²SCAN+rVV10": {"on_each_member's_sign": {"agree": 0, "disagree": 0, "too_close_to_tell": 2}, "on_each_pair's_order": {"agree": 0, "disagree": 0, "too_close_to_tell": 1}, "mean_difference": 0.05, "mean_absolute_difference_as_percent_of_the_mean_size": 142.9, "mean_absolute_difference_in_changes_between_members_as_percent_of_their_mean_size": null}, "ωB97M-V against r²SCAN+rVV10": {"on_each_member's_sign": {"agree": 1, "disagree": 0, "too_close_to_tell": 1}, "on_each_pair's_order": {"agree": 0, "disagree": 0, "too_close_to_tell": 1}, "mean_difference": -0.015, "mean_absolute_difference_as_percent_of_the_mean_size": 42.9, "mean_absolute_difference_in_changes_between_members_as_percent_of_their_mean_size": null}, "RPBE against r²SCAN+rVV10": {"on_each_member's_sign": {"agree": 1, "disagree": 0, "too_close_to_tell": 1}, "on_each_pair's_order": {"agree": 0, "disagree": 0, "too_close_to_tell": 1}, "mean_difference": -0.3, "mean_absolute_difference_as_percent_of_the_mean_size": 857.1, "mean_absolute_difference_in_changes_between_members_as_percent_of_their_mean_size": null}}}]}